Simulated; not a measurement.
{"formula": "Ta2O5", "space_group": "C2/c", "property": "point defect", "of": {"defect": "interstitial F"}, "method": {"name": "DD-RSH-CAM supercell at one k-point, with the atoms relaxed from where r²SCAN left them after a search in PBEsol, and corrected for its size, with r²SCAN's changes of energy in a larger supercell of 168 atoms", "program": "VASP 6.6.1, with our DFT code for the band gap and the permittivities, and pydefect 0.10.1 for the correction", "known_error": "This sort of defect wasn't checked systematically, but donors' levels deeper than 0.1 eV were 0.4 eV from measured ones on average, and anion vacancies' 0.2 eV; those tests had no larger supercell and no relaxation in the hybrid. This method failed a later check on impurities of many sorts, though it would have passed without the cases in Ge. It missed 6 of 24 measured levels, and we allowed at most a fifth. With each missed one put at a band edge, it was off by 19% of the gap on average, and a guess of mid-gap by 28%. That leaves out 82 more, which it hadn't settled or hadn't been run for. Of the 17 in hosts other than Ge it missed 3, and was off by 14%, against that guess's 25%."}, "notes": ["Charges from +3 to −1 were calculated, in a supercell of 70 atoms whose images lie 9.7 Å apart. There, at one mean-value k-point, away from Γ, VASP relaxed 38 defect structures with PBEsol, and then, with r²SCAN, the best at each charge that the defect held. A relaxation stops, often at its first step in the second functional, once it is predicted to gain under 4 meV more in the first or 8 meV in the second, and that gain is counted. One that runs out of steps may have up to 50 meV left. The size correction (after Kumagai and Oba) uses a static permittivity of 20 to 47 by axis.", "The remaining notes are on the crystal's structure and ground state.", "In a wide-gap oxide of Ti, V, Nb, Ta, Mo or W, the gap in r²SCAN is typically 0 to 15% below the measured edge of absorption, by our tests."], "caution": "Some of these results are doubtful; see the notes after them.", "values": {"host_band_gap_eV": 5.71, "stable_charges": [3, 2, 1, -1], "transition_levels": [{"charges": "+3/+2", "above_valence_band_eV": 1.7, "below_conduction_band_eV": 4.01}, {"charges": "+2/+1", "above_valence_band_eV": 2.67, "below_conduction_band_eV": 3.04}, {"charges": "+1/-1", "above_valence_band_eV": 2.72, "below_conduction_band_eV": 2.99}]}, "structure": {"cell": {"a": 12.82, "b": 4.867, "c": 5.534, "beta": 103.83}, "sites": [["Ta", "8f", 0.1403, 0.2463, 0.2653], ["O", "4e", 0, 0.1032, 0.25], ["O", "8f", 0.1103, 0.4452, 0.975], ["O", "8f", 0.2049, 0.0707, 0.6276]], "relaxed_in": "r²SCAN", "starting_structure": "a calculated one from the Open Quantum Materials Database"}, "ground_state": {"method": "r²SCAN", "program": "our DFT code", "energy_above_hull_meV_per_atom": 0, "magnetic_order": "none"}, "notes_on_the_results": {"notes": ["VASP then relaxed the perfect cell and five of the defect's structures in DD-RSH-CAM, on the same lattice. The perfect cell's atoms moved by up to 0.07 Å, which gained 0.40 eV, and the defect's structures were given the same moves beforehand. The valence-band top is the perfect cell's highest level, moved by r²SCAN's step from its k-point to the true top. The gap of 5.71 eV is DD-RSH-CAM's by our DFT code on r²SCAN's structure, plus the 0.03 eV by which relaxing widened it at the cell's k-point. These values leave out spin–orbit coupling, which narrows the ground state's gap by 0.04 eV. DD-RSH-CAM's share of exact exchange falls from 100% at short range to 20% at long range, which is the inverse of the crystal's electronic permittivity, and is half way between at 0.3 Å. Where a band edge is made of d levels whose shell isn't full, DD-RSH-CAM's gap can be far too wide: by 1 to 3 eV in the monoxides from MnO to NiO (Liu et al., 2020, J. Phys.: Condens. Matter 32, 015502). In our tests it is 0.7 eV too wide in TiO₂, whose shell is empty, and in LiCoO₂, whose cobalt has no moment, it is 6.5 eV where HSE06 gives 4.2.", "With r²SCAN, VASP also relaxed the states that are stable or nearly so in a larger supercell, of 168 atoms whose images lie 12.8 Å apart, and corrected them likewise. That changed their energies by +0.20 eV at +3, +0.13 eV at +2, +0.04 eV at +1, +0.02 eV at 0 and +0.01 eV at −1. DD-RSH-CAM wasn't run in that cell, and its energies at those charges are given the same changes.", "As the Fermi level rises through the gap, the defect's charge goes from +3 to +2, then +1, then −1. (+3/+2) lies 1.70 eV above the valence-band top and 4.01 eV below the conduction-band bottom. (+2/+1) lies 2.67 eV above the valence-band top and 3.04 eV below the conduction-band bottom. (+1/−1) lies 2.72 eV above the valence-band top and 2.99 eV below the conduction-band bottom. It takes more than one electron at once (negative U), and there the charge 0 lies 0.39 eV higher.", "Counting from the valence-band top, the study from r²SCAN's energies, in HSE06's gap of 4.7 eV, has (+3/+2) at 0.92 eV; (+2/+1) at 1.87 eV; (+1/−1) at 1.88 eV. That puts (+3/+2) 3.77 eV, (+2/+1) 2.82 eV and (+1/−1) 2.81 eV below HSE06's conduction-band bottom.", "At a charge of −1, it has 2 Ta at 2.03 to 2.15 Å and 3 O at 2.16 to 2.21 Å. At a charge of +1, it has 2 Ta at 1.98 to 2.12 Å and 1 O at 2.28 Å, and one O atom has moved 2.1 Å away from it. At a charge of +2, with one unpaired electron and 91% of the atoms' spin on two O, it has 2 Ta at 2.03 to 2.13 Å and 1 O at 2.42 Å, and one O atom has moved 2.1 Å away from it. At a charge of +3, with two unpaired electrons and 91% of the atoms' spin on two O, it has 2 Ta at 1.99 to 2.19 Å, and one O atom has moved 2.4 Å away from it.", "The defect's own relaxation in DD-RSH-CAM gained 0.25 eV at +3, 0.10 eV at +2, 0.07 eV at +1, 0.12 eV at 0 and 0.05 eV at −1.", "The following capture's numbers are only for information, and aren't settled, since one of its two states isn't counted as stable. At a charge of 0 the defect can capture an electron from the conduction-band bottom, which frees 3.37 eV. The atoms then rearrange, by 22.1 amu^½ Å in mass-weighted distance, and give 1.74 eV to phonons, so the emission peaks at 1.63 eV. Of that relaxation, 0.34 eV is the correction for the cell's size, mostly for the ions' polarisation beyond it. The motion and its forces are only those within the cell. An atom moves by 1.5 Å or more, so that distance is too long if a like site lies nearer. By the forces that set off that motion, the phonons' mean energy is 57 meV, and so the Huang–Rhys factor is 30. That makes the band 0.74 eV wide at half its height in the cold, and 0.83 eV at 300 K. The two states' parabolas cross 0.38 eV up, which is the classical barrier to capture without light. Any error in DD-RSH-CAM's gap passes into these energies. This capture is at the level (0/−1), 2.33 eV above the valence-band top and 3.37 eV below the conduction-band bottom. That isn't among the levels above, since the state at a charge of 0 misses being stable by 0.39 eV where it comes nearest. In that state, with one unpaired electron and 71% of the atoms' spin on one O, it has 2 Ta at 2.01 to 2.29 Å and 3 O at 2.04 to 2.28 Å, and one O atom has moved 0.7 Å away from it.", "Each charge's spin was chosen at a k-point that splits degenerate levels, and in PBEsol unless another came close there, so a higher one may be the true one. Only its likeliest places were calculated, so a lower one may have been missed. At a charge of +1, +2 and +3 it has pushed one O so far that it may have taken that atom's site, and left that atom as the interstitial. The two may then cost less apart. Only the nearest neighbours are listed, so longer bonds may be left out.", "The functionals r²SCAN, HSE06 and DD-RSH-CAM agree that this defect can turn positive (a donor level) or negative (an acceptor level), and that it is stable at a charge of +3, +2, +1 and −1. A level counts here however deep it is, and needn't dope the crystal. Of the levels that can be compared, (+3/+2) differs most: r²SCAN, HSE06 and DD-RSH-CAM put it 20%, 18% and 30% of the way up their gaps, and differ by 12% of the gap. These results aren't independent: each hybrid starts from r²SCAN's structures and spins and tries no other charge, and r²SCAN takes HSE06's band edges.", "Across a series of dopants between the atoms in this crystal, r²SCAN, HSE06 and DD-RSH-CAM mostly agree on the trend of the levels that all three give as values. Among 7 dopants, 13 pairs of those levels have the same charges and lie at least 5% of the gap apart in some functional, and all three put 11 of these pairs in the same order. That leaves out any level that one of them doesn't settle, on which they may agree less. On whether a dopant can turn positive, negative, both or neither anywhere in the gap, they agree for 6 of the 6 whose stable charges all three give."]}, "run_times": {"this_property": ["Our DFT code, r²SCAN DFPT permittivity and Born charges with their ground state (14 atoms, 60 k-points, further k-points of its own for the field's response): 9 s on 16 vCPUs (Intel Xeon).", "Our DFT code, RPA@r²SCAN dielectric matrix at one q-point with its ground state (14 atoms, 6 k-points, 699 empty bands, 150 eV screening cutoff): 12 s on 16 vCPUs (AMD EPYC).", "Our DFT code, DD-RSH-CAM single point (14 atoms, 36 k-points): 28 s on 16 vCPUs (AMD EPYC).", "Our DFT code, DD-RSH-CAM's screened stand-in single point with band energies (14 atoms, 36 k-points, bands at 7 k-points): 66 s on 16 vCPUs (AMD EPYC).", "Our DFT code, r²SCAN single point (14 atoms, 60 k-points): 4 s on 4 vCPUs (AMD EPYC).", "Our DFT code, HSE06 single point with band energies (14 atoms, 36 k-points, bands at 7 k-points): 61 s on 16 vCPUs (AMD EPYC).", "Our DFT code, r²SCAN single point with band energies (14 atoms, 120 k-points, bands at 4 k-points): 8 s on 4 vCPUs (AMD EPYC).", "Our DFT code, r²SCAN DFPT Γ-point phonons, permittivity and Born charges with their ground state (14 atoms, 60 k-points, further k-points of its own for the field's response): 23 s on 16 vCPUs (AMD EPYC).", "pydefect, finite-size charge corrections, 49 runs: 1 to 3 s each on 4 vCPUs (AMD EPYC), summing to 2.1 min.", "Its runs, timed or not, include those on the perfect crystal, and the semilocal search for the defect's structures."]}}